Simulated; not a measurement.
{"formula": "TiAlSb", "space_group": "I4/mmm", "property": "orbital make-up of the electronic states", "method": {"name": "r²SCAN, with Löwdin's projections of the states", "program": "our DFT code", "known_error": "In our tests on 61 crystals, our DFT code and VASP agreed within 0.05 eV on a centre and 1 point on a share nine times in ten, but another choice of orbitals often changes a share by 10 to 60% of itself, and typically moves a centre by 0.1 eV, or by 0.3 for an early metal's d and 0.7 for a metal's p."}, "notes": ["Our DFT code projects the states on free atoms' orbitals, made orthogonal by Löwdin's method, and our own script averages over energy, so counts and shares are approximate.", "A shell's centre is the mean energy of the middle 80% of its filled states, over all its element's atoms, and its marks are the means around their 10% and 90% points. Its count includes its share of the bonds, so a formally empty shell has one too.", "Energies are from the Fermi level, and states are counted down to −17 eV. A shell may have gaps between its marks, so its centre is a mean and needn't be a level. Weight in a distant band can pull a mark far out, and the centre too.", "Densities of states are of both spins, and are converged to about 5%, except beside narrow peaks and in dips. Those at the Fermi level are averaged over about 0.1 eV, so beside a steep edge they take in its tail.", "The rest of the states lies in shells that aren't named, such as most elements' outer s, or in no orbital, as between the atoms. Most metals' empty p shells aren't projected on, so their neighbours' counts and shares take in part of that weight.", "These states are calculated without spin–orbit coupling, which would split Sb 5p."], "structure": {"cell": {"a": 4.23, "c": 13.066}, "sites": [["Ti", "4c", 0, 0.5, 0], ["Al", "4e", 0, 0, 0.1394], ["Sb", "4e", 0, 0, 0.3487]], "relaxed_in": "r²SCAN", "starting_structure": "a calculated one from the Alexandria database"}, "values": {"filled_shells": {"Ti 3d": {"electrons_per_atom": 3.1, "centre_eV": -1.93, "lower_mark_eV": -5.0, "upper_mark_eV": -0.5}, "Al 3p": {"electrons_per_atom": 2.1, "centre_eV": null, "lower_mark_eV": null, "upper_mark_eV": -1.1}, "Sb 5s": {"electrons_per_atom": 1.5, "centre_eV": -10.45, "lower_mark_eV": -11.9, "upper_mark_eV": -5.4}, "Sb 5p": {"electrons_per_atom": 3.5, "centre_eV": -4.16, "lower_mark_eV": -6.9, "upper_mark_eV": -2.0}}, "states_at_the_fermi_level_per_eV_per_atom": 0.33, "mean_states_per_eV_per_atom_in_ranges_from_the_fermi_level": {"−1.5 to 0 eV": 0.54, "−0.3 to 0 eV": 0.23, "0 to 0.3 eV": 0.53, "0 to 1.5 eV": 0.89}, "shares_at_the_fermi_level_percent": {"Ti 3d": 59, "Sb 5p": 14, "Al 3p": 10, "Sb 5s": 3, "the rest": 15}, "states_at_the_fermi_level_per_eV_per_atom_of_its_element": {"Ti 3d": 0.59, "Al 3p": 0.095, "Sb 5s": 0.028, "Sb 5p": 0.14}}, "ground_state": {"method": "r²SCAN", "program": "our DFT code", "energy_above_hull_meV_per_atom": 98, "magnetic_order": "none"}, "notes_on_the_results": {"notes": ["Part of Al 3p lies far down, among the s bands, which pull its lower mark down to −10.9 eV, and can pull its centre too, which comes out at −4.43 eV, so neither is given as a value.", "Within 1.5 eV of the Fermi level the density of states, per eV and atom and averaged over about 0.1 eV, is highest (1.37) at the upper end of that range. Within 1.5 eV of the Fermi level it is lowest (0.20) at −0.20 eV."]}, "run_times": {"this_property": ["Our DFT code, r²SCAN single point with density of states (6 atoms, 9×9×9 k-mesh, 16×16×16 k-mesh for the density of states): 8 s on 16 vCPUs (AMD EPYC)."]}}